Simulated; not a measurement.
{"material": "P2₁3 PdGa(110) on P6₃/mmc PtSn(10-10)", "family": "joints between two conductors", "design": {"substrate": "PtSn", "film": "PdGa", "fit": 1}, "method": "One abrupt interface between two stoichiometric slabs in vacuum, at 0 K, with the film strained to the substrate. Indices are on the axes of each space group's standard setting. Each crystal was relaxed beforehand in r²SCAN+rVV10 in VASP. The learned potential PET-MAD ranked its faces and endings, and with D3 chose the arrangement, and but for magnetic metals and some other magnets set the film's thinning and inner displacements and each slab's far face, which DFT holds as they are. r²SCAN+rVV10 in our DFT code (PAW, 480 eV, dipole correction) relaxed up to 6 Å on each side of the interface, and the same atoms of each slab alone, for up to three pairs of endings. The values are those of the pair with the highest work of separation less the cost of its two cuts, which is the potential's less what the bare slabs gain in DFT.", "check_against_measurements": {"summary": "The works were compared with published values for 30 pairs. The 6 pairs of solid elements, whose values rest on estimated surface energies, were 0.27 J/m² off (root mean square), but the 24 of a metal on a carbide, nitride or boride, mostly measured as liquid drops and then raised by 28% (the median by which the solid metals' calculated surface energies exceed their liquids' measured surface tensions), were 1.3 J/m² too high on average, and their differences hardly beat predicting none (1.15 against 1.26 J/m²). The work functions of 41 faces, nearly all of elements, were 0.31 eV off, and 0.11 eV too low on average. Works between other compounds, and the distance, are unchecked. About a fifth of the library was added after this comparison: most of its magnets, ordered alloys and semimetals, every crystal of over 24 atoms, and those with Pr, Nd or a noble gas.", "properties": {"work of separation": {"bar": "missed, with an error in a change of 1.18 J/m², against a bar of 0.45 and 1.44 for predicting no change", "least_change_taken_as_resolved": "1.45 J/m²"}, "contact potential": {"bar": "missed, with an error in a change of 0.41 eV, against a bar of 0.30 and 0.82 for predicting no change", "least_change_taken_as_resolved": "0.45 eV"}}}, "warnings": ["Nothing tests how far the two crystals would react in time, or whether this interface could be grown. Other faces, endings or oxygen contents can give very different values."], "caution": "Some of these results are doubtful; see the notes after them.", "substrate": {"formula": "PtSn", "space_group": "P6_3/mmc", "lattice_lengths_A": [4.128, 4.128, 5.466], "face": "(10-10)", "cells_in_the_ending": 1, "outer_planes_before_relaxing": "Sn, Pt₂ at 1.2 Å, Sn at 2.4 Å", "on_the_relaxed_bare_face": "each element's outermost atom lies at a depth of 0.0 Å for Sn and 1.1 Å for Pt", "bare_work_function_eV": 4.49}, "film": {"formula": "PdGa", "space_group": "P2_13", "lattice_lengths_A": [4.889, 4.889, 4.889], "face": "(110)", "cells_in_the_ending": 1, "outer_planes_before_relaxing": "Ga, PdGa at 0.6 Å, Pd₂ at 1.5 Å, PdGa at 2.4 Å", "on_the_relaxed_bare_face": "each element's outermost atom lies at a depth of 0.0 Å for Ga and 0.6 Å for Pd", "note": "The lattice lengths are the unstrained crystal's, and the bare levels the strained film's.", "bare_work_function_eV": 4.82}, "fit": "2 cells of PdGa(110) on 3 of PtSn(10-10), with [1-10] along [1-21-3], in 67.7 Å² and 112 atoms; the film is strained by +3.4% and −3.2% in the plane and +0.1% along its normal", "values": {"work_of_separation_J_per_m2": 2.27, "shortest_distance_across_A": 2.49, "contact_potential_eV": 0.33}, "standard_errors": {}, "definitions": {"work_of_separation_J_per_m2": "The energy to part the interface into two relaxed slabs, with the film still strained.", "shortest_distance_across_A": "The shortest distance between an atom of the substrate and one of the film.", "contact_potential_eV": "The film's work function less the substrate's, on the bare faces that join."}, "search": ["the learned potential PET-MAD, with D3's dispersion, relaxed 30 placings of 3 pairs of endings, and has a work of separation of 2.40 J/m² for this one", "PtSn ends, before relaxing and in one cell of its face, in Sn, Pt₂ at 1.2 Å, Sn at 2.4 Å", "PdGa ends, before relaxing and in one cell of its face, in Ga, PdGa at 0.6 Å, Pd₂ at 1.5 Å, PdGa at 2.4 Å", "PdGa is chiral, and the search may have laid it in either hand"], "other_endings": ["in the same DFT with PdGa ending in PdGa, Pd₂ at 0.9 Å, PdGa at 1.7 Å, Ga at 2.4 Å, which ranks 0.18 J/m² behind: contact potential +0.07 eV and work of separation 2.20 J/m², with a bare work function of 4.56 eV for PdGa and Ga–Pt nearest across (its joined cell's furthest atom, of Ga, moved 1.75 Å; less sure, for a rearranged joined cell)", "in the same DFT with PdGa ending in Ga, Ga at 0.4 Å, PdGa at 1.1 Å, Pd₂ at 2.0 Å, which ranks 0.35 J/m² behind: contact potential −0.07 eV and work of separation 2.05 J/m², with a bare work function of 4.42 eV for PdGa and Ga–Pt nearest across (its joined cell's furthest atom, of Ga, moved 1.14 Å)"], "bonding": "shortest distance across 2.49 Å (Ga–Pt, the film's atom first); contacts within 1.17 times their covalent radii and 0.7 Å of both atoms' shortest: Ga–Pt 8.9 per nm² at 2.49–2.79 Å, Pd–Sn 8.9 per nm² at 2.57–2.97 Å, Ga–Sn 1.5 per nm² at 2.81 Å", "structure": {"cell_A": [[4.128, 5.466, 0.0], [-8.256, 5.466, 0.0], [0.0, 0.0, 40.32]], "symbols": "Sn Pt Pt Sn Sn Pt Pt Sn Sn Pt Pt Sn Sn Pt Pt Sn Sn Pt Pt Sn Sn Pt Pt Sn Sn Pt Pt Sn Sn Pt Pt Sn Sn Pt Pt Sn Sn Pt Pt Sn Sn Pt Pt Sn Sn Pt Pt Sn Ga Pd Ga Pd Pd Pd Ga Ga Ga Pd Ga Pd Pd Pd Ga Ga Ga Pd Ga Pd Pd Pd Ga Ga Ga Pd Ga Pd Pd Pd Ga Ga Ga Pd Ga Pd Pd Pd Ga Ga Ga Pd Ga Pd Pd Pd Ga Ga Ga Pd Ga Pd Pd Pd Ga Ga Ga Pd Ga Pd Pd Pd Ga Ga", "substrate_atoms": 48, "positions_from_the_learned_potential_A": [[-4.13, 6.84, 6.63], [-2.07, 5.45, 7.69], [-2.07, 8.22, 7.69], [-4.13, 4.1, 8.82], [-2.06, 6.84, 10.02], [-4.13, 5.47, 11.2], [-4.13, 8.2, 11.2], [-2.06, 9.57, 12.38], [-4.13, 6.83, 13.57], [-2.05, 5.46, 14.74], [-2.07, 8.2, 14.74], [-4.12, 4.07, 15.9], [-2.03, 6.83, 17.1], [-4.22, 5.47, 18.21], [-4.17, 8.19, 18.18], [-2.03, 9.34, 19.3], [-0.0, 1.37, 6.63], [-6.2, 5.45, 7.69], [2.06, 2.76, 7.69], [-4.13, 9.57, 8.82], [-6.19, 6.84, 10.02], [4.13, 5.47, 11.2], [-0.0, 2.73, 11.2], [2.06, 4.1, 12.38], [0.0, 1.37, 13.57], [-6.19, 5.47, 14.73], [2.05, 2.74, 14.75], [-4.13, 9.62, 15.9], [-6.3, 6.86, 17.09], [-8.22, 5.45, 18.41], [-0.14, 2.74, 18.35], [2.01, 4.04, 19.43], [-0.0, 6.84, 6.63], [2.06, 5.45, 7.69], [-2.07, 2.76, 7.69], [-0.0, 4.1, 8.82], [-2.06, 1.37, 10.02], [-0.0, 5.47, 11.2], [-4.13, 2.73, 11.2], [-2.06, 4.1, 12.38], [0.0, 6.83, 13.57], [2.04, 5.46, 14.75], [-2.06, 2.73, 14.74], [-0.01, 4.1, 15.97], [2.09, 6.77, 17.12], [-0.0, 5.51, 18.38], [-4.0, 2.71, 18.34], [-2.13, 4.37, 19.46], [-0.42, 4.72, 33.69], [-2.19, 6.51, 33.08], [2.11, 6.28, 33.09], [-3.79, 2.57, 32.38], [-0.63, 2.66, 32.15], [0.12, 5.37, 31.3], [-2.42, 4.5, 31.53], [-1.51, 7.25, 30.77], [-2.44, 1.81, 30.38], [-4.18, 3.72, 29.69], [-0.05, 3.5, 29.68], [-1.73, 5.33, 28.99], [1.43, 5.34, 28.65], [-1.94, 2.59, 27.99], [-0.3, 7.25, 27.98], [-3.56, 4.51, 27.35], [-0.41, 4.52, 26.92], [-2.11, 6.48, 26.27], [2.0, 6.24, 26.23], [-3.79, 2.62, 25.56], [-0.65, 2.62, 25.25], [0.1, 5.33, 24.52], [-2.36, 4.49, 24.47], [-1.45, 7.23, 23.86], [-2.52, 1.78, 23.5], [-4.14, 3.69, 22.78], [-0.13, 3.56, 22.64], [-1.76, 5.37, 21.95], [1.45, 5.31, 21.81], [-1.95, 2.47, 21.17], [-0.22, 7.04, 20.68], [-4.13, 6.79, 20.32], [-4.55, 7.45, 33.69], [1.94, 3.78, 33.08], [-2.02, 9.02, 33.09], [-7.92, 5.3, 32.38], [-4.76, 5.39, 32.15], [-4.01, 8.11, 31.3], [-6.55, 7.23, 31.53], [2.61, 4.52, 30.77], [-6.57, 4.55, 30.38], [-0.05, 0.99, 29.69], [-4.18, 6.23, 29.68], [-5.86, 8.06, 28.99], [-2.7, 8.08, 28.65], [-6.07, 5.32, 27.99], [-4.43, 9.98, 27.98], [0.57, 1.78, 27.35], [-4.53, 7.25, 26.92], [2.02, 3.74, 26.27], [-2.13, 8.98, 26.23], [-7.91, 5.35, 25.56], [-4.73, 5.36, 25.25], [-4.01, 8.08, 24.53], [-6.49, 7.27, 24.52], [2.58, 4.52, 23.93], [-6.51, 4.46, 23.62], [-0.07, 1.06, 22.95], [-4.09, 6.22, 22.85], [-5.86, 8.08, 22.04], [-2.52, 8.11, 21.74], [-6.09, 5.44, 21.35], [-4.32, 9.95, 21.46], [0.39, 1.58, 20.49]], "relaxed_positions_A": [[-4.13, 6.84, 6.63], [-2.07, 5.45, 7.69], [-2.07, 8.22, 7.69], [-4.13, 4.1, 8.82], [-2.06, 6.84, 10.02], [-4.13, 5.47, 11.2], [-4.13, 8.2, 11.2], [-2.06, 9.57, 12.38], [-4.13, 6.83, 13.57], [-2.05, 5.46, 14.75], [-2.08, 8.19, 14.76], [-4.12, 4.07, 15.94], [-2.04, 6.8, 17.13], [-4.25, 5.45, 18.28], [-4.18, 8.19, 18.13], [-2.04, 9.25, 19.35], [-0.0, 1.37, 6.63], [-6.2, 5.45, 7.69], [2.06, 2.76, 7.69], [-4.13, 9.57, 8.82], [-6.19, 6.84, 10.02], [4.13, 5.47, 11.2], [-0.0, 2.73, 11.2], [2.06, 4.1, 12.38], [0.0, 1.37, 13.57], [-6.18, 5.47, 14.73], [2.05, 2.74, 14.76], [-4.13, 9.65, 15.9], [-6.3, 6.85, 17.1], [-8.18, 5.46, 18.45], [-0.14, 2.75, 18.37], [2.02, 4.03, 19.46], [-0.0, 6.84, 6.63], [2.06, 5.45, 7.69], [-2.07, 2.76, 7.69], [-0.0, 4.1, 8.82], [-2.06, 1.37, 10.02], [-0.0, 5.47, 11.2], [-4.13, 2.73, 11.2], [-2.06, 4.1, 12.38], [0.0, 6.83, 13.57], [2.03, 5.46, 14.77], [-2.06, 2.72, 14.76], [-0.02, 4.09, 16.0], [2.12, 6.75, 17.15], [0.01, 5.52, 18.42], [-3.95, 2.72, 18.38], [-2.13, 4.42, 19.55], [-0.4, 4.72, 33.73], [-2.16, 6.51, 33.12], [2.13, 6.28, 33.14], [-3.77, 2.57, 32.42], [-0.61, 2.66, 32.19], [0.14, 5.37, 31.34], [-2.4, 4.5, 31.57], [-1.49, 7.25, 30.81], [-2.42, 1.81, 30.42], [-4.16, 3.72, 29.73], [-0.03, 3.49, 29.73], [-1.71, 5.33, 29.03], [1.45, 5.34, 28.69], [-1.92, 2.59, 28.04], [-0.28, 7.24, 28.02], [-3.54, 4.51, 27.4], [-0.38, 4.52, 26.96], [-2.09, 6.47, 26.31], [2.02, 6.24, 26.28], [-3.74, 2.61, 25.59], [-0.61, 2.61, 25.31], [0.1, 5.33, 24.56], [-2.33, 4.49, 24.51], [-1.42, 7.25, 23.93], [-2.48, 1.77, 23.55], [-4.12, 3.71, 22.79], [-0.08, 3.56, 22.72], [-1.66, 5.38, 22.02], [1.48, 5.32, 21.85], [-1.94, 2.48, 21.22], [-0.2, 7.06, 20.74], [-4.22, 6.9, 20.32], [-4.53, 7.45, 33.73], [1.96, 3.78, 33.12], [-1.99, 9.01, 33.14], [-7.9, 5.3, 32.42], [-4.74, 5.39, 32.19], [-3.98, 8.1, 31.34], [-6.52, 7.23, 31.57], [2.64, 4.52, 30.81], [-6.54, 4.54, 30.42], [-0.03, 0.99, 29.73], [-4.16, 6.23, 29.73], [-5.84, 8.06, 29.03], [-2.68, 8.07, 28.69], [-6.05, 5.32, 28.04], [-4.41, 9.98, 28.02], [0.59, 1.78, 27.4], [-4.51, 7.25, 26.96], [2.04, 3.74, 26.31], [-2.11, 8.97, 26.28], [-7.86, 5.33, 25.58], [-4.69, 5.34, 25.28], [-4.01, 8.07, 24.55], [-6.46, 7.25, 24.56], [2.61, 4.53, 23.98], [-6.49, 4.46, 23.61], [-0.05, 1.07, 22.97], [-4.05, 6.22, 22.86], [-5.84, 8.09, 22.05], [-2.53, 8.08, 21.79], [-6.07, 5.44, 21.34], [-4.31, 9.98, 21.45], [0.41, 1.6, 20.52]], "largest_force_eV_per_A": 0.02}, "notes_on_the_results": {"warnings": ["The joined cell has rearranged, moving an atom of Ga in PdGa by 2.5 Å, and another search could end elsewhere."]}, "run_times": ["structure search with the learned potential PET-MAD and D3 (112 atoms): 186 s on 16 vCPUs (Intel Xeon).", "r²SCAN+rVV10 relaxation of a slab in our DFT code, 7 runs (48 to 112 atoms): 32 to 437 s each on 16 vCPUs (AMD EPYC, Intel Xeon).", "r²SCAN+rVV10 single point of a slab in our DFT code, 7 runs (48 to 112 atoms): 101 to 605 s each on 16 vCPUs (AMD EPYC, Intel Xeon)."]}